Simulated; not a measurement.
{"formula": "MgTiSn(PO4)3", "space_group": "R3c", "property": "electric field gradients and quadrupole couplings", "method": {"name": "r²SCAN+U (U = 1.4 eV on Ti)", "program": "dft", "known_error": "In our tests on 74 crystals, none a known magnet or with a U, 83 quadrupole couplings lay typically 10% from the measured ones, but small ones can be far off, and in four salts with nearly degenerate d orbitals Fe's Mössbauer splittings were mostly 1.6 to 3 times too large."}, "notes": ["The gradients are for atoms at rest. Vzz is the tensor's principal value of largest size. A coupling is the size of eQVzz/h, for the isotope's tabulated quadrupole moment Q (Stone, IAEA, INDC(NDS)-0833, 2021). A site's number counts its element's sites in the structure's order.", "Spin–orbit coupling is left out, which can move the gradients at and beside Sn. In our tests it moved some heavy elements' by next to nothing, and Bi's in Bi₂Se₃ by over half.", "The gradients are those of the magnetic state, whose order, uneven filling of the orbitals or slight distortion can give a site a gradient or an asymmetry that the structure's symmetry forbids. Where it makes a site's atoms differ, the largest is given. An NQR line leaves out the hyperfine field of that order, which would split it.", "The remaining notes are on the crystal's structure and ground state.", "r²SCAN+U can choose the wrong magnetic order, or give one to a crystal that really has none.", "A U can give moments to a compound with one d electron that really has none, as it does the metal SrVO₃, and VO₂, whose ions really pair."], "caution": "Some of these results are doubtful; see the notes after them.", "structure": {"cell": {"a": 8.684, "c": 20.731}, "sites": [["Mg", "6a", 0, 0, -0.0003], ["Ti", "6a", 0, 0, 0.1394], ["Sn", "6a", 0, 0, 0.3516], ["P", "18b", -0.0012, 0.2975, 0.2446], ["O", "18b", 0.013, 0.1789, 0.9208], ["O", "18b", 0.1304, 0.4647, 0.9732], ["O", "18b", 0.1409, 0.4605, 0.8517], ["O", "18b", 0.1637, 0.4832, 0.2374]], "relaxed_in": "r²SCAN+U (U = 1.4 eV on Ti)", "starting_structure": "a calculated one from the Materials Project"}, "values": {"sites": {"Mg": {"Vzz_1e21_V_per_m2": -0.85, "asymmetry": 0.0, "isotope": "25Mg", "quadrupole_coupling_size_MHz": 4.09, "highest_NQR_line_MHz": 1.23}, "Ti": {"Vzz_1e21_V_per_m2": -9.21, "asymmetry": 0.0, "Vzz_axis": "along c", "isotope": "49Ti", "quadrupole_coupling_size_MHz": 55.0, "highest_NQR_line_MHz": 11.8}, "Sn": {"Vzz_1e21_V_per_m2": 0.65, "asymmetry": 0.0}, "P": {"Vzz_1e21_V_per_m2": 1.93, "asymmetry": 0.7}, "O1": {"Vzz_1e21_V_per_m2": 9.97, "asymmetry": 0.9, "isotope": "17O", "quadrupole_coupling_size_MHz": 6.17, "highest_NQR_line_MHz": 1.66}, "O2": {"Vzz_1e21_V_per_m2": 12.7, "asymmetry": 0.2, "isotope": "17O", "quadrupole_coupling_size_MHz": 7.89, "highest_NQR_line_MHz": 2.35}, "O3": {"Vzz_1e21_V_per_m2": 9.42, "asymmetry": 0.04, "isotope": "17O", "quadrupole_coupling_size_MHz": 5.83, "highest_NQR_line_MHz": 1.75}, "O4": {"Vzz_1e21_V_per_m2": 9.47, "asymmetry": 0.47, "isotope": "17O", "quadrupole_coupling_size_MHz": 5.86, "highest_NQR_line_MHz": 1.69}}}, "ground_state": {"method": "r²SCAN+U", "program": "dft", "energy_above_hull_meV_per_atom": 39, "magnetic_order": "ferromagnetic", "kind_of_order_is_decided_in_this_method": false}, "notes_on_the_results": {"notes": ["Where the asymmetry is near 1, Vzz's sign and axis say little.", "The remaining notes are on the crystal's structure and ground state.", "The magnetic order is undecided, since the lowest states are too close to rank with confidence.", "The electrons with a U may settle in several states, and this is the lowest that a search found in this cell."]}, "run_times": {"this_property": ["r²SCAN+U single point with electric field gradients (36 atoms, 128 k-points, spin-polarised): 55 s on 16 vCPUs (Intel Xeon)."]}}